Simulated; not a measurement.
{"formula": "Ba2MgWO6", "space_group": "Fm-3m", "property": "the gap in a hybrid made for molecules, with unscreened exchange at long range", "method": {"name": "a long-range corrected hybrid, starting from the crystal as relaxed in r²SCAN", "program": "dft", "settings": {"hybrid": "CAM-B3LYP"}, "run_in": "CAM-B3LYP", "as_run": ["The DFT code calculated the crystal as relaxed in r²SCAN, with no atom moved, in CAM-B3LYP, which has 19% exact exchange at short range and 65% at long range, with parameters fitted to molecules."], "in_general": "CAM-B3LYP (Yanai et al., 2004) and LC-ωPBE (Vydrov and Scuseria, 2006) lack a crystal's screening. Spin–orbit coupling and zero-point motion are left out. Allowing for those, in our tests CAM-B3LYP's gaps were 1 to 3 eV too wide in semiconductors and main-group oxides, and LC-ωPBE's 4 to 5, reaching 5 and 7 with partly filled d shells. CAM-B3LYP was within about 1 eV in alkali halides and alkaline-earth fluorides. The DFT code gives the levels and the moments. Our own scripts find the band edges, taking levels between the k-mesh's points from a like hybrid of shorter range."}, "notes": ["The DFT code calculated the crystal as relaxed in r²SCAN, with no atom moved, in CAM-B3LYP, which has 19% exact exchange at short range and 65% at long range, with parameters fitted to molecules."], "structure": {"cell": {"a": 8.113}, "sites": [["Ba", "8c", 0.25, 0.25, 0.25], ["Mg", "4a", 0, 0, 0], ["W", "4b", 0.5, 0.5, 0.5], ["O", "24e", 0.262, 0, 0]], "relaxed_in": "r²SCAN", "starting_structure": "a measured one from the Crystallography Open Database"}, "values": {"band_gap_by_CAM-B3LYP_in_eV": 7.48}, "notes_on_the_results": {"notes": ["Band gap (CAM-B3LYP): 7.48 eV, indirect, from Γ to X. The least direct gap is 7.54 eV, at X. r²SCAN's own gap is 3.33 eV, and its least direct gap is 3.38 eV."]}, "run_times": {"this_calculation": ["CAM-B3LYP single point (10 atoms, 4×4×4 k-mesh): 17 s on 16 vCPUs (AMD EPYC)."]}}